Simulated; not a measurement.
{"formula": "Mn2RuSi", "space_group": "F-43m", "property": "magnetic moments under pressure", "method": {"name": "r²SCAN, from cells of slightly less and more volume with the shape and atoms relaxed, at 0 K", "program": "dft", "known_error": "In our tests of r²SCAN on three strongly magnetic metals, the net moment's fall with pressure was within 12% of the measured one in two of them, but three times too small in YFe₂, and in 29 crystals whose d ln m/d ln V was 1 or more, another meta-GGA found no magnetic order in half, and typically differed by a factor of two in the rest."}, "notes": ["r²SCAN can give V, Cr or Mn moments that are too large, or that the real metal lacks, and may then make it far too soft. In one test, on ten metals in which a third or more of the atoms were of those elements and had at least 1 μB, three bulk moduli were 24 to 43% below the measured ones, and the rest within 18%.", "The remaining notes are on the crystal's structure and ground state.", "r²SCAN can give a metal moments that are too large, or that the real one lacks, and can choose the wrong order.", "r²SCAN's large moments on Mn made several metals' volumes over 5% too large in our tests."], "caution": "The crystal's structure or ground state is in some doubt; see the notes after the results.", "values": {"log_moment_slope_with_log_volume": 1.49, "hydrostatic_bulk_modulus_GPa": 149}, "structure": {"cell": {"a": 5.879}, "sites": [["Mn", "4a", 0, 0, 0], ["Mn", "4c", 0.25, 0.25, 0.25], ["Ru", "4b", 0.5, 0.5, 0.5], ["Si", "4d", 0.75, 0.75, 0.75]], "relaxed_in": "r²SCAN", "starting_structure": "a calculated one from the Materials Project"}, "ground_state": {"method": "r²SCAN", "program": "dft", "energy_above_hull_meV_per_atom": 58, "magnetic_order": "antiferromagnetic"}, "notes_on_the_results": {"notes": ["With 2% less and more volume (steps of 0.02 in ln V), and the shape and atoms relaxed, in the same magnetic order, the pressure changes by +3.06 and −2.92 GPa, which is a bulk modulus of 149 GPa.", "The integral of the spin density's size, which is 1.76 μB per atom, changes by −3.19% when squeezed and by +2.77% when stretched, so d ln m/d ln V is 1.49.", "The remaining notes are on the crystal's structure and ground state.", "In its magnetic order, a distortion strains the crystal by up to 0.6% and shifts atoms by up to 0.05 Å, which is averaged out in the structure that is given."]}, "run_times": {"this_property": ["r²SCAN relaxation in a fixed cell, 5 runs (8 atoms, 864 k-points, spin-polarised): from 13 s (2 steps) to 26 s (5 steps) on 16 vCPUs (AMD EPYC), summing to 89 s."]}}